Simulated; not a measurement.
{"formula": "ScHf2NbC4", "space_group": "P2/m", "property": "Bader charges", "method": {"name": "r²SCAN, with Bader's analysis of the density", "program": "our DFT code", "known_error": "In our tests on over 100 crystals, our DFT code's and VASP's mean charges of an element differed by 0.01 e in the median, and by about 0.3 e at most, in perchlorates, where our DFT code's match a calculation with all the electrons."}, "notes": ["A Bader charge is not an oxidation state: in a salt it's usually smaller, and in an alloy it also counts how the atoms share the space.", "Our own script averages the atoms' charges, and gives any maximum of the density on a bond between two like atoms of a non-metal or metalloid to those atoms.", "Electrons between the atoms, as in an electride, count as an atom's unless the density has a maximum there.", "The values leave out spin–orbit coupling."], "structure": {"cell": {"a": 5.608, "b": 3.248, "c": 5.63, "beta": 109.22}, "sites": [["Sc", "1a", 0, 0, 0], ["Hf", "1e", 0.5, 0.5, 0], ["Hf", "1g", 0.5, 0, 0.5], ["Nb", "1f", 0, 0.5, 0.5], ["C", "2m", 0.2455, 0, 0.7436], ["C", "2n", 0.2497, 0.5, 0.2577]], "relaxed_in": "r²SCAN", "starting_structure": "a calculated one from the Alexandria database"}, "values": {"mean_charges_e": {"Sc": 1.73, "Hf": 2.04, "Nb": 1.93, "C": -1.94}, "mean_basin_volumes_Å3": {"Sc": 8.8, "Hf": 11.0, "Nb": 11.2, "C": 13.7}}, "ground_state": {"method": "r²SCAN", "program": "our DFT code", "energy_above_hull_meV_per_atom": 19, "magnetic_order": "none"}, "run_times": {"this_property": ["Our DFT code, r²SCAN single point with Bader charges (8 atoms, 960 k-points): 14 s on 16 vCPUs (AMD EPYC)."]}}